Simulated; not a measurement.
{"formula": "InAl2SnSe6", "space_group": "C2/c", "property": "electric field gradients and quadrupole couplings", "method": {"name": "r²SCAN+rVV10", "program": "dft", "known_error": "In our tests on 74 crystals, 83 quadrupole couplings of various elements lay typically 10% from the measured ones, and within 25% four times in five, though small ones can be far off."}, "notes": ["The gradients are for atoms at rest. Vzz is the tensor's principal value of largest size. A coupling is the size of eQVzz/h, for the isotope's tabulated quadrupole moment Q (Stone, IAEA, INDC(NDS)-0833, 2021). A site's number counts its element's sites in the structure's order.", "Spin–orbit coupling is left out, which can move the gradients at and beside In and Sn. In our tests it moved some heavy elements' by next to nothing, and Bi's in Bi₂Se₃ by over half."], "caution": "Some of these results are doubtful; see the notes after them.", "values": {"sites": {"In": {"Vzz_1e21_V_per_m2": -8.94, "asymmetry": 0.17, "isotope": "115In", "quadrupole_coupling_size_MHz": 167, "highest_NQR_line_MHz": 27.7}, "Al": {"Vzz_1e21_V_per_m2": 0.68, "asymmetry": 0.85, "Vzz_axis": "towards a neighbouring Se", "isotope": "27Al", "quadrupole_coupling_size_MHz": 2.42, "highest_NQR_line_MHz": 0.656}, "Sn": {"Vzz_1e21_V_per_m2": -3.09, "asymmetry": 0.16}, "Se1": {"Vzz_1e21_V_per_m2": 9.37, "asymmetry": 0.01}, "Se2": {"Vzz_1e21_V_per_m2": -18.9, "asymmetry": 0.31}, "Se3": {"Vzz_1e21_V_per_m2": -26.3, "asymmetry": 0.1}}}, "structure": {"cell": {"a": 12.812, "b": 12.027, "c": 6.751, "beta": 102.54}, "sites": [["In", "4e", 0, 0.2253, 0.25], ["Al", "8f", 0.1863, 0.0876, 0.7992], ["Sn", "4e", 0, 0.6018, 0.25], ["Se", "8f", 0.1207, 0.4084, 0.1448], ["Se", "8f", 0.1348, 0.2537, 0.6132], ["Se", "8f", 0.1334, 0.0785, 0.1156]], "relaxed_in": "r²SCAN+rVV10", "starting_structure": "a calculated one from the Alexandria database"}, "ground_state": {"method": "r²SCAN+rVV10", "program": "dft", "energy_above_hull_meV_per_atom": 81, "magnetic_order": "none"}, "notes_on_the_results": {"notes": ["By Löwdin's projections, Al's p orbital along the axis of Vzz holds 0.55 electrons, and the two across it 0.56 each on average. These counts move charge from anions to cations, so they compare only between sites with like neighbours, and to about 0.03 electron. In our tests an imbalance of under 0.2 electron followed the gradient poorly.", "At In, Sn, Se1, Se2 and Se3, a coarser mesh of k-points may change the gradient by up to a quarter, or by 0.04 × 10²¹ V/m² where it is small.", "Where the asymmetry is near 1, Vzz's sign and axis say little."]}, "run_times": {"this_property": ["r²SCAN+rVV10 single point with electric field gradients, 2 runs (20 atoms): 19 s (196 k-points) and 36 s (405 k-points) on 16 vCPUs (AMD EPYC).", "r²SCAN+rVV10 single point (20 atoms, 196 k-points): 26 s on 16 vCPUs (AMD EPYC).", "Together these used 22 vCPU-minutes."]}}